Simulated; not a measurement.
{"formula": "PmNpO4", "space_group": "P4/mbm", "property": "refractive index and optical absorption", "method": {"name": "r²SCAN by independent particles, moved to HSE06's gap, without excitons, local fields, phonons or spin–orbit coupling", "program": "our DFT code", "known_error": "We have no test on magnets or with 4f electrons held in the core, and in our tests on 54 other crystals with direct gaps over 1.2 eV, it missed the refractive index measured below the gap by 3% on average."}, "notes": ["Spin–orbit coupling, which is left out, splits a partly filled f shell, and may change the gap and this spectrum markedly.", "The onsets share the error of HSE06's gap. We have no test on such magnets, and in our tests on four magnetic dioxides of actinides HSE06 missed the measured gap by 0.3 eV on average.", "The remaining notes are on the crystal's structure and ground state.", "Pm is calculated as trivalent, with its 4f electrons held in the core, so their moment and levels are left out. Its PAW file is pslibrary's, regenerated with an added f projector that was set by agreement with VASP.", "A partly filled 5f shell has several states in r²SCAN, and a calculation can end in one that is up to 0.1 eV per atom above the lowest, with another gap and another ranking of the magnetic orders.", "The ground state's moments on neptunium are the spins alone, without the orbital moments that spin–orbit coupling brings. The real moments on neptunium, and their order, may be quite different, or they may vanish.", "r²SCAN puts the filled 5f levels of neptunium too high and the empty ones too low, so the real gap may be much wider than r²SCAN's, as it was by 1.5 to 2 eV in our tests of three dioxides.", "With spin–orbit coupling a gap in r²SCAN is usually too narrow, so it needn't be nearer the real one than the gap without.", "The ground state's values with spin–orbit coupling are our DFT code's without it, plus the changes that VASP finds in r²SCAN, since our DFT code can't add it with our PAW files that hold 4f electrons in the core.", "r²SCAN can choose the wrong magnetic order, or give one to a crystal that really has none."], "caution": "The crystal's structure or ground state is in some doubt; see the notes after the results.", "structure": {"cell": {"a": 5.411, "c": 5.547}, "sites": [["Pm", "2a", 0, 0, 0], ["Np", "2c", 0, 0.5, 0.5], ["O", "8k", 0.2147, 0.7147, 0.2621]], "relaxed_in": "r²SCAN", "starting_structure": "a calculated one from the Open Quantum Materials Database"}, "values": {"refractive_index_at_long_wavelengths": 2.16, "electronic_permittivity": 4.68, "refractive_index_at_589_nm": 2.23, "refractive_index_at_589_nm_by_polarisation": {"across c": 2.24, "along c": 2.21}, "birefringence_at_long_wavelengths": 0.017, "birefringence_at_589_nm": 0.032, "abbe_number": 23, "onset_of_direct_absorption_at_1_per_μm_eV": 3.14, "onset_above_band_gap_eV": 0.32, "onset_of_direct_absorption_at_10_per_μm_eV": 4.03, "direct_absorption_at_589_nm_per_μm": 0, "efficiency_of_an_ideal_solar_cell_0.5_μm_thick_by_direct_absorption_percent": 2.7}, "ground_state": {"method": "r²SCAN", "program": "our DFT code", "energy_above_hull_meV_per_atom": 8, "magnetic_order_without_4f_moments": "ferromagnetic", "kind_of_order_is_decided_in_this_method": false}, "notes_on_the_results": {"notes": ["Every transition is moved up by 2.05 eV, which makes the least direct gap 2.99 eV, as in HSE06. The band gap in HSE06 is 2.81 eV, and without phonons nothing is absorbed between the two.", "The transition across r²SCAN's least direct gap, at Z, is forbidden or nearly so: its Kane energy 2|p|²/m is under 0.01 eV. The first transition at that point whose mean Kane energy is 1 eV or more lies 2.63 eV higher.", "Some polarisation reaches 1 per μm at 3.13 eV, and at 3.26 eV all of them do, a spread of 0.13 eV. By axis, it is first reached at 3.26 eV across c and 3.13 eV along c.", "Up to 10 eV, the mean ε₂, smoothed by 0.1 eV, has 5 peaks, of which the lowest in energy and the most prominent are 1.9 at 4.1 eV, 4.0 at 5.7 eV, 4.2 at 8.6 eV and 3.7 at 9.5 eV.", "Sunlight (AM1.5G) offers 3.0 mA/cm² above the band gap of 2.81 eV, of which a film 500 nm thick on a mirror, with no reflection at its front, absorbs 1.2 by direct transitions. With only the radiative loss of a perfect absorber with that gap, a film's efficiency would be 2.7%. That is as uncertain as the absorption near the edge.", "The shift exceeds the gap that it corrects, so the strength of the absorption near the edge is uncertain. Where that absorption is strong, the index is uncertain too, even at long wavelengths. In a magnet one shift for all transitions is crude, and those within an ion's own shell, which colour many such crystals, are missing. With Np, spin–orbit coupling could lower the edge by anything from almost nothing to about 1.2 eV, and no value from this spectrum is corrected for that. If p, d or f levels of Np form a band edge, spin–orbit coupling mixes them, which can brighten a weak or forbidden transition, though not one that parity forbids, and can shrink the spread between polarisations. The 4f electrons of Pm are held in the core, so every transition from or to them is missing, and the real crystal can absorb light below these onsets. r²SCAN misplaces the f levels of Np, so the transitions from or to them are unreliable.", "The remaining notes are on the crystal's structure and ground state.", "The crystal lies 8 meV per atom above another structure of this formula, one from Alexandria in space group R-3m.", "The magnetic order is undecided, since the lowest states are too close to rank with confidence.", "The gap depends on the order: in r²SCAN and on the same k-points, another state, with opposed spins and no net moment, has a gap that is 0.18 eV wider.", "The ground state's band edges weren't searched for again with spin–orbit coupling, so its gap with that may be too wide."]}, "run_times": {"this_property": ["Our DFT code, HSE06 single point with band energies, 2 runs (12 atoms, 54 k-points, bands at 4 k-points, spin-polarised): 1.9 to 3.0 min each on 16 vCPUs (Intel Xeon).", "Our DFT code, PBEsol+U single point, 2 runs (12 atoms, 3×3×3 k-mesh, spin-polarised): 13 s each on 4 vCPUs (Intel Xeon).", "Our DFT code, PBEsol+U search for the lowest filling of the orbitals (12 atoms, 3×3×3 k-mesh, spin-polarised, light settings): 39 s on 4 vCPUs (Intel Xeon).", "Our DFT code, r²SCAN single point with independent-particle optics, 2 runs (12 atoms, 256 k-points, spin-polarised): 90 s (1 k-point for the optics, 50 empty bands) and 9.4 min (70 empty bands, k·p interpolation between the k-points) on 4 vCPUs (Intel Xeon).", "Together these used 2.1 vCPU-hours."]}}